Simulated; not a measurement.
{"formula": "La2O2Se", "space_group": "P-3m1", "property": "band gap under pressure", "method": {"name": "r²SCAN, from cells of slightly less and more volume with the shape and atoms relaxed, at 0 K", "program": "dft", "known_error": "In our tests of r²SCAN on nine mostly stiff crystals without moments, the gap's dE/d ln V was on average 1.0 eV from the measured one and its dE/dP 7 meV per GPa, though a soft crystal's error per GPa can be many times that."}, "notes": ["The remaining notes are on the crystal's structure and ground state.", "The gap in r²SCAN is typically 20 to 30% too narrow, by our tests."], "values": {"gap_slope_with_pressure_meV_per_GPa": 19.3, "gap_slope_with_log_volume_eV": -1.88, "least_direct_gap_slope_with_log_volume_eV": -2.77, "hydrostatic_bulk_modulus_GPa": 97.5}, "structure": {"cell": {"a": 4.093, "c": 7.172}, "sites": [["La", "2d", "1/3", "2/3", 0.2885], ["O", "2d", "1/3", "2/3", 0.6236], ["Se", "1a", 0, 0, 0]], "relaxed_in": "r²SCAN", "starting_structure": "a measured one from the Crystallography Open Database"}, "ground_state": {"method": "r²SCAN", "program": "dft", "energy_above_hull_meV_per_atom": 0, "band_gap_eV": 2.76, "magnetic_order": "none"}, "notes_on_the_results": {"notes": ["With 2% less and more volume (steps of 0.02 in ln V), and the shape and atoms relaxed, the pressure changes by +2.04 and −1.86 GPa, which is a bulk modulus of 97.5 GPa. Each 1% of volume changes a by 0.35% and c by 0.30%.", "The r²SCAN gap changes by +36 meV when squeezed and by −39 meV when stretched, so dE/d ln V is −1.88 eV and dE/dP is 19.3 meV per GPa.", "The least direct gap changes by +54 meV when squeezed and by −57 meV when stretched, so its dE/d ln V is −2.77 eV and its dE/dP is 28.4 meV per GPa."]}, "run_times": {"this_property": ["r²SCAN relaxation in a fixed cell, 5 runs (5 atoms, 450 k-points): from 13 s (1 step) to 33 s (5 steps) on 4 vCPUs (Intel Xeon), summing to 1.8 min.", "r²SCAN single point with band energies, 3 runs (5 atoms, 144 k-points, bands at 47 k-points): 5 s each on 4 vCPUs (Intel Xeon), summing to 15 s.", "Together these used 8.1 vCPU-minutes."]}}